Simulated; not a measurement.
{"formula": "CaSi2O5", "space_group": "C2/c", "property": "the elastic constants, and the bulk, shear and Young's moduli", "method": {"name": "small strains, starting from the crystal as relaxed in PBE+D3", "program": "our DFT code", "run_in": "PBE+D3", "as_run": ["Our DFT code strained the relaxed crystal, in PBE+D3."], "by_quantity": ["bulk modulus: PBE+D3, Hill's mean"], "in_general": "The cell is strained slightly along each independent direction, its atoms are relaxed, and the elastic constants are read from the stresses, in the ground state's own method and magnetic order. The moduli are Hill's means for a dense polycrystal at 0 K. They say how a perfect crystal gives at first, and nothing of when it yields or breaks. Our DFT code, VASP or ABINIT gives the forces and stresses, and our own scripts fit the constants to them. Outside our DFT code they also relax the atoms, and they correct VASP's stress for its cutoff."}, "notes": ["Our DFT code strained the relaxed crystal, in PBE+D3."], "caution": "Some of these results are doubtful; see the notes after them.", "structure": {"cell": {"a": 6.366, "b": 8.421, "c": 6.58, "beta": 113.26}, "sites": [["Ca", "4e", 0, 0.3292, 0.25], ["Si", "4a", 0, 0, 0], ["Si", "4e", 0, 0.6857, 0.25], ["O", "4e", 0, 0.0605, 0.25], ["O", "8f", 0.0973, 0.2006, 0.6036], ["O", "8f", 0.1969, 0.4337, 0.9149]], "relaxed_in": "PBE+D3", "starting_structure": "a guess that was made from an entry of the Crystallography Open Database, and that a learned potential may have relaxed"}, "values": {"bulk_modulus_in_GPa": 168, "shear_modulus_in_GPa": 69, "Young's_modulus_in_GPa": 181}, "notes_on_the_results": {"notes": ["Elastic constants in GPa (atoms relaxed under strains of about 1%, x along a and y in the plane of a and b): C₁₁ = 256, C₁₂ = 85.8, C₁₃ = 88.7, C₂₂ = 387, C₂₃ = 110, C₃₃ = 355, C₄₄ = 25.6, C₅₅ = 108, C₆₆ = 89.9, C₁₅ = 49.0, C₂₅ = 10.0, C₃₅ = −7.6, C₄₆ = 30.0.", "A polycrystal, by Hill's mean: bulk modulus 168 GPa, shear modulus 68.7 GPa, Young's modulus 181 GPa, Poisson's ratio 0.32. The crystal is so anisotropic that the mean is only a rough guide, since Reuss's and Voigt's bounds put the shear modulus between 45.1 and 92.3 GPa."]}, "run_times": {"this_calculation": ["Our DFT code, PBE+D3 relaxation in a fixed cell for the elastic constants, 9 runs (16 atoms, 120 k-points): from 4 s (2 steps) to 21 s (5 steps) on 16 vCPUs, summing to 1.9 min."]}}